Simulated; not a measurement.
{"formula": "IrZn5", "space_group": "Cmmm", "property": "Bader charges", "method": {"name": "r²SCAN, with Bader's analysis of the density", "program": "our DFT code", "known_error": "In our tests on over 100 crystals, our DFT code's and VASP's mean charges of an element differed by 0.01 e in the median, and by about 0.3 e at most, in perchlorates, where our DFT code's match a calculation with all the electrons."}, "notes": ["Sites are numbered by element in the order of the structure's list, and are given only where an element's atoms differ by 0.05 e or more.", "A Bader charge is not an oxidation state: in a salt it's usually smaller, and in an alloy it also counts how the atoms share the space.", "Our own script averages the atoms' charges, and gives any maximum of the density on a bond between two like atoms of a non-metal or metalloid to those atoms.", "Electrons between the atoms, as in an electride, count as an atom's unless the density has a maximum there.", "The values leave out spin–orbit coupling."], "values": {"mean_charges_e": {"Ir": -1.04, "Zn": 0.21}, "charges_of_unlike_sites_e": {"Zn1": 0.4, "Zn2": 0.21, "Zn3": 0.11}, "mean_basin_volumes_Å3": {"Ir": 19.8, "Zn": 12.6}}, "structure": {"cell": {"a": 3.802, "b": 11.584, "c": 3.747}, "sites": [["Ir", "2a", 0, 0, 0], ["Zn", "2c", 0.5, 0, 0.5], ["Zn", "4i", 0, 0.3374, 0], ["Zn", "4j", 0, 0.1662, 0.5]], "relaxed_in": "r²SCAN", "starting_structure": "a calculated one from the Alexandria database"}, "ground_state": {"method": "r²SCAN", "program": "our DFT code", "energy_above_hull_meV_per_atom": 67, "magnetic_order": "none"}, "run_times": {"this_property": ["Our DFT code, r²SCAN single point with Bader charges (6 atoms, 972 k-points): 22 s on 4 vCPUs (Intel Xeon)."]}}